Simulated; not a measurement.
{"conductor": "Ru (hcp)", "boundary": "(11-21)[1-100] symmetric tilt boundary", "disorientation_deg": 35, "guest": "Cl", "series": ["The resistance that guests add to the (11-21)[1-100] symmetric tilt boundary of Ru (hcp)", "The resistance that Cl adds to conductors' grain boundaries"], "method": "Landauer transmission at zero bias between two semi-infinite perfect crystals, from plane-wave PAW DFT in our DFT code, in r²SCAN, PBEsol and LAK (the meta-GGA of Lebeda, Aschebrock and Kümmel), all on one structure. The junction's potential comes from a slab of 77 atoms, with about 15 Å or more of each crystal, k-points that span 38 Å or more, a Gaussian smearing of 0.1 eV and no search for lower electronic states. The program then solved that slab again with Fermi–Dirac occupations at 300 K, on k-points that it chose for an error of 1% in the resistance (512 inequivalent ones in r²SCAN, where the table of runs counts the first run's). Each crystal's potential comes from a bulk run of its own. The plane waves fade out smoothly around 450 eV in r²SCAN, 390 eV in PBEsol and 570 eV in LAK. The conductance per area, G, is averaged over the electrons' energies at 300 K, with the atoms at rest, and is summed over 650 inequivalent k-points in r²SCAN, which the program refined. With G₁ and G₂ the perfect crystals' ballistic conductances, the specific resistance is 1/G − (1/G₁ + 1/G₂)/2, a formula that takes the arriving electrons' directions to be randomised. 1 fΩ m² is 10⁻¹⁵ Ω m². Those sizes and methods are of the cell with 4.77 guests per nm². The clean boundary has the same cutoffs, in its own repeat.", "structure_found_by": "The clean boundary is flat, ordered and at 0 K. 2,897 trials on interatomic potentials, ranked by the learned potential PET-MAD, proposed its forms. r²SCAN relaxed the best in a periodic bicrystal, whose boundaries are about 13 Å apart, and this is the lowest that ended soundly, or the simplest that ties with it. It was then set between two perfect crystals at r²SCAN's lattice, which were held at the offset of that bicrystal's grains, and r²SCAN relaxed the 20 Å between them again, in a slab with about 7 Å or more of each. At 1.19 guests per nm², a learned potential proposed the guest's sites, r²SCAN relaxed 8 of them, and the lowest sound one was taken. Each denser cell starts from that site in a smaller repeat, with no new search, so it needn't be the lowest form at its coverage, and whether it would form wasn't calculated. Every cell was relaxed as a bicrystal with guests at one of its two boundaries, whose grains could part and slide, and then between perfect crystals as the clean one was. The guests are an ordered array, and not a random one. The dilute guest had no moment over 0.1 μB, so no cell has spin.", "tests": "On 15 ordered grain boundaries in 11 conductors, 25 Å of each crystal in the slab changed the resistance by at most 0.5%. Relaxing a region about 10 Å thicker around each of those boundaries changed its resistance by at most 2%. As a second code, SIESTA with TBtrans repeated 200 of our smaller ordered boundaries in PBEsol, on the same structures and by the same formula. Of those, 95 had a guest, and 183 were drawn at random. It gave no result on 2 more. Our DFT code's whole resistance differed from SIESTA's by a median 1.3%, and by at most 20%. In seven null tests, in which the guest was the host's own atom in a shaken supercell, the resistance came within 1.5% of the clean boundary's, and our margin for a real change is twice that. Without the refined run, what the guests add in the main method moved by a median 0.2% of the clean boundary's resistance, and by at most 3%, in 51 cells of 19 cases. A null test at copper's coherent twin was then 3.6% off, so without that run the margin is 7% at a boundary that reflects under a tenth.", "lab_check": "We found no usable measurement of what a known amount of an impurity adds to a boundary's resistance. On elemental metals' clean boundaries this method missed its lab check, as in earlier studies, since real polycrystals resisted up to several times as much.", "the_dilute_site": {"about": "In r²SCAN, PBEsol and RPBE, on r²SCAN's structures, scaled to each method's lattice, at a fixed length and at 0 K. A negative energy favours the boundary over the guest's lowest site in the bulk. In 20 tests, twice the area moved such an energy by about 0.04 eV on average (3 to 6% of the mean size), and by 0.2 eV at most. The lab check above isn't of these energies.", "sort": "in place of Ru", "distance_from_the_boundary's_plane_A": 0.88, "segregation_energy_eV": {"r²SCAN": -1.13, "PBEsol": -1.13, "RPBE": -1.0}}, "by_coverage": [{"guests_per_nm2": 1.19, "guests'_spacing_along_their_rows_and_between_those_A": [9.4, 9.0], "doubts": ["Some of these results are doubtful; see the notes after them."], "results": {"r²SCAN": {"specific_resistance_fOhm_m2": 0.503, "conductance_per_fOhm_m2": 0.8766, "perfect_crystal's_ballistic_conductance_per_fOhm_m2": 1.57, "percent_of_channels_reflected": 44.1, "program's_estimate_of_the_k_sum's_error_in_the_conductance_percent": 0.8}, "PBEsol": {"specific_resistance_fOhm_m2": 0.503, "conductance_per_fOhm_m2": 0.8741, "perfect_crystal's_ballistic_conductance_per_fOhm_m2": 1.56, "percent_of_channels_reflected": 44.0, "program's_estimate_of_the_k_sum's_error_in_the_conductance_percent": 0.8}, "LAK": {"specific_resistance_fOhm_m2": 0.507, "conductance_per_fOhm_m2": 0.8735, "perfect_crystal's_ballistic_conductance_per_fOhm_m2": 1.57, "percent_of_channels_reflected": 44.3, "program's_estimate_of_the_k_sum's_error_in_the_conductance_percent": 0.8}}, "clean_boundary's_specific_resistance_fOhm_m2": {"r²SCAN": 0.396, "PBEsol": 0.398, "LAK": 0.398}, "added_resistance_fOhm_m2": {"r²SCAN": 0.107, "PBEsol": 0.105, "LAK": 0.109}, "added_as_percent_of_the_clean": {"r²SCAN": 27, "PBEsol": 27, "LAK": 27}, "agreement": "All 3 methods with a value have it raise the resistance, by 27%.", "in_r²SCAN": {"guest's_neighbours_within_1.25_times_its_shortest_bonds_A": {"Ru": [2.32, 2.37, 2.47, 2.54, 2.56, 2.81, 2.81, 2.84, 2.9]}, "widening_over_the_clean_boundary_A": 0.01, "grains'_slide_from_the_start_A": 0.11, "largest_change_in_a_distance_under_3.5_A_from_the_start_A": 0.07, "guest's_Bader_charge_e": -0.52}, "notes_on_the_results": {"doubts": ["In LAK this cell or the clean one lacks the second, refined self-consistent run, so their difference is less sure."]}}, {"guests_per_nm2": 2.39, "guests'_spacing_along_their_rows_and_between_those_A": [5.0, 8.3], "results": {"r²SCAN": {"specific_resistance_fOhm_m2": 0.567, "conductance_per_fOhm_m2": 0.8297, "perfect_crystal's_ballistic_conductance_per_fOhm_m2": 1.57, "percent_of_channels_reflected": 47.1, "program's_estimate_of_the_k_sum's_error_in_the_conductance_percent": 0.8}, "PBEsol": {"specific_resistance_fOhm_m2": 0.571, "conductance_per_fOhm_m2": 0.8253, "perfect_crystal's_ballistic_conductance_per_fOhm_m2": 1.56, "percent_of_channels_reflected": 47.1, "program's_estimate_of_the_k_sum's_error_in_the_conductance_percent": 0.8}, "LAK": {"specific_resistance_fOhm_m2": 0.569, "conductance_per_fOhm_m2": 0.8291, "perfect_crystal's_ballistic_conductance_per_fOhm_m2": 1.57, "percent_of_channels_reflected": 47.2, "program's_estimate_of_the_k_sum's_error_in_the_conductance_percent": 0.8}}, "clean_boundary's_specific_resistance_fOhm_m2": {"r²SCAN": 0.396, "PBEsol": 0.398, "LAK": 0.398}, "added_resistance_fOhm_m2": {"r²SCAN": 0.171, "PBEsol": 0.173, "LAK": 0.171}, "added_as_percent_of_the_clean": {"r²SCAN": 43, "PBEsol": 43, "LAK": 43}, "agreement": "All 3 methods with a value have it raise the resistance, by 43%.", "in_r²SCAN": {"guest's_neighbours_within_1.25_times_its_shortest_bonds_A": {"Ru": [2.3, 2.36, 2.44, 2.48, 2.55, 2.75, 2.85, 2.86]}, "widening_over_the_clean_boundary_A": 0.02, "grains'_slide_from_the_start_A": 0.24, "largest_change_in_a_distance_under_3.5_A_from_the_start_A": 0.19, "guest's_Bader_charge_e": -0.5}}, {"guests_per_nm2": 4.77, "guests'_spacing_along_their_rows_and_between_those_A": [4.7, 4.5], "doubts": ["Some of these results are doubtful; see the notes after them."], "results": {"r²SCAN": {"specific_resistance_fOhm_m2": 0.632, "conductance_per_fOhm_m2": 0.7883, "perfect_crystal's_ballistic_conductance_per_fOhm_m2": 1.57, "percent_of_channels_reflected": 49.8, "program's_estimate_of_the_k_sum's_error_in_the_conductance_percent": 0.8}, "PBEsol": {"specific_resistance_fOhm_m2": 0.636, "conductance_per_fOhm_m2": 0.7841, "perfect_crystal's_ballistic_conductance_per_fOhm_m2": 1.56, "percent_of_channels_reflected": 49.9, "program's_estimate_of_the_k_sum's_error_in_the_conductance_percent": 0.8}, "LAK": {"specific_resistance_fOhm_m2": 0.632, "conductance_per_fOhm_m2": 0.7889, "perfect_crystal's_ballistic_conductance_per_fOhm_m2": 1.57, "percent_of_channels_reflected": 49.9, "program's_estimate_of_the_k_sum's_error_in_the_conductance_percent": 0.8}}, "clean_boundary's_specific_resistance_fOhm_m2": {"r²SCAN": 0.396, "PBEsol": 0.398, "LAK": 0.398}, "added_resistance_fOhm_m2": {"r²SCAN": 0.236, "PBEsol": 0.238, "LAK": 0.234}, "added_as_percent_of_the_clean": {"r²SCAN": 60, "PBEsol": 60, "LAK": 59}, "agreement": "All 3 methods with a value have it raise the resistance, by 59% to 60%.", "in_r²SCAN": {"guest's_neighbours_within_1.25_times_its_shortest_bonds_A": {"Ru": [2.28, 2.31, 2.37, 2.4, 2.54, 2.85]}, "widening_over_the_clean_boundary_A": 0.04, "grains'_slide_from_the_start_A": 0.43, "largest_change_in_a_distance_under_3.5_A_from_the_start_A": 0.19, "guest's_Bader_charge_e": -0.5}, "notes_on_the_results": {"doubts": ["From its start at the searched site the grains slid by 0.4 Å, and neighbours' distances changed by up to 0.2 Å. So the boundary has changed its form, and the added resistance includes that."]}}], "the_boundary": {"about": "In r²SCAN, for the clean boundary in the periodic bicrystal. A bond joins atoms within 3.24 Å. An atom is disturbed if its neighbours lie, as a root mean square, over a tenth of the shortest bond from their places in either grain.", "lattice_constants_A": [2.704, 2.704, 4.262], "energy_J_m2": 0.995, "excess_volume_A3_per_A2": 0.05, "repeat's_area_A2": 20.9, "the_boundary's_plane_is": "no mirror or glide plane", "disturbed_atoms_per_nm2": 23.9, "net_bonds_missing_per_nm2": 0.0, "shortest_distances_A": {"bicrystal": {"Ru–Ru": 2.52}, "bulk": {"Ru–Ru": 2.64}}}, "structure_at_4.77_guests_per_nm2": {"guest's_place_among_the_atoms_between_counted_from_0": 14, "repeat_in_the_plane_A": [[4.6836, 0.0, 0.0], [-2.3418, 4.4716, 0.0]], "lower_crystal": {"fills_the_heights_below_A": 2.927, "vectors_A": [[4.6836, 0.0, 0.0], [-2.3418, 4.4716, 0.0], [-2.3418, 0.4088, 1.2888]], "atoms_A": [["Ru", 0.965, 1.935, 5.827], ["Ru", 2.527, -0.096, 6.471]]}, "atoms_between_A": [["Ru", 0.961, 1.119, 3.25], ["Ru", 0.182, 3.562, 3.895], ["Ru", 3.305, 1.53, 4.541], ["Ru", 2.528, 3.969, 5.184], ["Ru", 0.963, 1.942, 5.824], ["Ru", 0.181, 4.386, 6.469], ["Ru", 3.302, 2.348, 7.127], ["Ru", 0.183, 0.319, 7.754], ["Ru", 0.971, 2.76, 8.395], ["Ru", 2.519, 0.718, 9.057], ["Ru", -1.385, 3.148, 9.668], ["Ru", 0.179, 1.16, 10.336], ["Ru", 0.972, 3.557, 10.95], ["Ru", 2.559, 1.517, 11.632], ["Cl", -1.103, 3.523, 12.162], ["Ru", 0.249, 1.91, 13.027], ["Ru", 1.813, 3.983, 13.666], ["Ru", 2.598, 1.532, 14.333], ["Ru", -0.541, 3.565, 14.978], ["Ru", 0.264, 1.136, 15.586], ["Ru", 1.8, 3.174, 16.226], ["Ru", 2.586, 0.735, 16.88], ["Ru", -0.526, 2.763, 17.505], ["Ru", 0.247, 0.321, 18.173], ["Ru", 1.808, 2.349, 18.818], ["Ru", 0.246, 4.378, 19.458], ["Ru", -0.536, 1.94, 20.1], ["Ru", 2.589, 3.972, 20.74], ["Ru", 1.809, 1.534, 21.383], ["Ru", 0.245, 3.565, 22.031], ["Ru", -0.532, 1.122, 22.677]], "upper_crystal": {"fills_the_heights_above_A": 23.0, "vectors_A": [[-4.6836, 0.0, 0.0], [2.3418, -4.4716, 0.0], [2.3418, -0.4088, 1.2888]], "atoms_A": [["Ru", 4.148, -2.125, 18.811], ["Ru", 2.587, -0.093, 19.456]]}}, "run_times": ["r²SCAN relaxation between two leads, in our DFT code, 4 runs (53 to 212 atoms): 9 to 41 s each on one H200.", "r²SCAN relaxation of a bicrystal and its third vector, in our DFT code, 4 runs (80 to 160 atoms): 14 to 20 s each on one H200.", "r²SCAN transmission in our DFT code, 4 runs (77 to 308 atoms): 224 to 6,136 s each on one H200.", "PBEsol transmission in our DFT code, 4 runs (77 to 308 atoms): 170 to 3,848 s each on one H200.", "transmission in our DFT code, with no result as it passed its time limit: 7,204 s on one H200.", "LAK transmission in our DFT code, in which at least one calculation stopped for want of memory: 329 s on 32 vCPUs (AMD EPYC).", "LAK transmission in our DFT code, 4 runs (77 to 308 atoms): 270 to 948 s each on one H200.", "r²SCAN relaxation of a bicrystal and its third vector, in our DFT code, 2 runs (40 atoms): 38 to 95 s each on 16 vCPUs (AMD EPYC)."]}